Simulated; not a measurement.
{"material": "amorphous SiO₂/largely crystalline HfO₂ with an oxide layer of 75% W and 25% Sr", "family": "dipole layers between amorphous silica and largely crystalline hafnia", "design": {"dopant": "W", "codopant": "Sr", "share": 25}, "added_cations_1e14_per_cm2": {"Sr": 1.81, "W": 5.44}, "method": "Learned potentials made this structure. NEP89 quenched the two films, and PET-MAD relaxed them, and then, with every mass set to 25 u, melted the middle of the stack at 5000 K, held it at 3200 K for 4.5 ps, cooled it to 1400 K in 9 ps and then to 100 K, and relaxed it. r²SCAN at 500 eV (PAW, Γ point, dipole correction) then relaxed it for up to 12 steps, towards 0.12 eV/Å. Atoms tagged 0 stayed where the potentials put them, and those tagged 2 moved as one body. The undoped stacks' and crystalline oxides' values were calculated beforehand in the DFT code, with the same PAW files. A threshold shift is the vacuum step of a blank, which is the same stack with a layer of HfO₂, less this stack's.", "check_against_measurements": "This method missed its check: for six elements, differences between mean shifts were 0.32 V off, where 0.25 was allowed and predicting no change gives 0.44. That supports a large change's direction, and not its size. The other quantities are unchecked. Measured with Sr alone, in other stacks: the most negative of five caps of unknown dose (Kirsch et al., Applied Physics Letters, 2008), whose shifts were 0.25 to 0.6 V in size (Sivasubramani et al., VLSI Symposium 2007). No measured shift was compared for W.", "limits": "There is no silicon channel, gate metal or fixed charge, and the layer was put at the interface by hand. The potentials have no explicit long-range electrostatics. PET-MAD's energies favour large dipoles more than r²SCAN's do, so it probably exaggerates differences between layers. The slab's free faces can set its gap. The melt's height is fixed by an assumed volume for each oxide, which the added thickness mostly repeats.", "note": "This is one small glass. Its step scatters from glass to glass by 0.6 to 1.2 V, depending on the layer, so only the mean of many is a prediction. A state's shares are as the DFT code divides it among the atoms, and another division would give other shares.", "zero_of_the_shifts": "The blank only adds HfO₂ to HfO₂, which should shift nothing, yet its vacuum step lies 0.26 ± 0.05 V from that of the stack with no layer, for an unknown cause. So the zero of these shifts is unsure by about that much, and those from the blank were mostly more negative than the measured ones.", "threshold_shift_of_all_cells_V": {"mean": -0.501, "standard_error": 0.077, "cells": 128, "mean_from_the_stack_with_no_layer": -0.236}, "r2SCAN": {"vacuum_step_hafnia_less_silica_eV": -1.081, "slab_gap_eV": 2.747, "highest_filled_state_shares": {"O": 0.94, "Si": 0.05, "Hf": 0.0, "W": 0.0, "Sr": 0.01}, "lowest_empty_state_shares": {"O": 0.38, "Si": 0.0, "Hf": 0.05, "W": 0.57, "Sr": 0.0}, "threshold_shift_V": -0.825, "largest_force_left_eV_per_angstrom": 0.085, "dopants": {"Sr": {"effective_coordination_number": 4.7, "oxygen_bond_angstrom": 2.454, "share_of_its_oxygens_on_Si": 0.7, "share_of_its_oxygens_on_Hf": 0.1}, "W": {"effective_coordination_number": 4.66, "oxygen_bond_angstrom": 1.848, "share_of_its_oxygens_on_Si": 0.13, "share_of_its_oxygens_on_Hf": 0.7}}, "Si_O_Si_bridges": 45, "oxygens_on_one_Si": 6, "O_O_bonds": 0}, "structure_from_the_learned_potentials": {"cell_angstrom": [10.5, 10.5, 31.0], "elements": "O O O O O Si O Si O O O O Si O Si O Si O Si O O O O Si O Si Si Si O Si O O O Si O Si Si O Si Si O O Si O O Si O Si O O O O O O O Si Si O O O O Si O O O O O O Si O O Si O Hf O O O O Hf Hf O O Hf O O Hf O O Hf O Hf O O O O O Hf O Hf O O O O O O O Hf O O O Hf Hf Hf O O Hf O Hf Hf O O O Hf Hf Hf O O O O O O Hf Hf Hf O O Hf O O O O O O Hf W O O W O O O Sr O W O O W W Sr O O O W O O O O O O O O O", "tags": "0001011101010110011000000001011011100000001011011100110001011111101111011222212112112211212122221211222212212112211212122211112221121112111112121111111111111111111111111111", "positions_angstrom": [[1.98, 3.914, 8.225], [7.871, 2.614, 8.343], [5.545, 5.747, 6.847], [5.111, 8.27, 10.733], [4.013, 0.08, 6.267], [2.388, 1.782, 12.396], [4.271, 9.405, 13.042], [1.922, 4.638, 11.742], [9.98, 6.447, 5.465], [9.614, 1.076, 13.314], [4.756, 4.007, 8.614], [5.075, 0.414, 10.954], [0.583, 4.335, 8.954], [7.306, 9.324, 10.053], [4.379, 9.497, 11.509], [0.914, 9.46, 9.204], [7.845, 2.907, 6.728], [3.356, 6.358, 9.276], [2.131, 0.032, 9.839], [8.814, 4.104, 6.207], [8.344, 1.584, 5.892], [6.611, 7.559, 8.524], [1.002, 4.284, 5.811], [5.262, 9.753, 6.883], [1.362, 9.98, 6.691], [8.335, 0.04, 6.415], [10.143, 5.045, 6.306], [0.277, 0.051, 13.881], [5.351, 8.254, 6.259], [6.77, 4.5, 11.139], [1.72, 0.771, 13.493], [2.798, 0.661, 8.518], [1.671, 3.244, 12.526], [8.134, 8.651, 11.261], [4.011, 1.885, 12.666], [9.176, 7.733, 6.104], [5.084, 4.227, 7.045], [10.095, 8.07, 7.4], [2.203, 3.553, 6.637], [0.196, 9.522, 7.756], [6.27, 3.27, 6.477], [4.989, 9.603, 8.47], [5.51, 1.623, 11.967], [9.394, 0.018, 7.67], [8.671, 1.804, 10.864], [4.227, 5.133, 9.765], [2.123, 1.965, 6.332], [8.371, 6.609, 12.445], [8.992, 9.91, 11.715], [5.681, 5.468, 10.472], [6.756, 10.362, 6.754], [8.835, 9.25, 5.486], [7.414, 7.952, 12.57], [6.912, 1.041, 12.675], [10.26, 2.956, 9.127], [2.582, 0.539, 6.919], [6.294, 7.138, 6.977], [2.899, 9.411, 10.706], [7.734, 7.048, 6.296], [10.188, 7.771, 15.73], [8.097, 4.252, 10.217], [8.47, 0.878, 12.173], [7.458, 5.276, 12.399], [1.643, 5.968, 12.662], [1.899, 1.233, 10.903], [10.331, 5.324, 7.908], [6.029, 3.073, 11.448], [0.86, 4.932, 10.447], [8.724, 2.868, 9.671], [3.361, 4.446, 11.024], [3.7, 4.014, 6.229], [5.945, 8.694, 9.435], [6.591, 10.004, 19.55], [1.818, 7.371, 24.007], [5.315, 0.688, 25.535], [0.067, 1.001, 23.709], [5.314, 3.495, 25.473], [1.795, 2.481, 21.878], [8.818, 2.121, 24.002], [5.253, 1.145, 20.135], [3.555, 0.025, 20.005], [1.815, 0.688, 25.53], [3.566, 3.869, 21.443], [7.136, 2.148, 19.997], [5.319, 8.748, 25.481], [5.318, 7.372, 24.012], [1.81, 5.054, 21.456], [9.617, 6.467, 13.425], [3.568, 10.036, 25.106], [1.806, 10.192, 21.806], [0.069, 10.038, 25.104], [0.269, 5.02, 19.588], [3.567, 1.002, 23.715], [8.818, 5.936, 25.532], [5.313, 5.934, 25.535], [7.071, 8.78, 23.53], [1.795, 1.09, 20.273], [0.067, 6.254, 23.713], [8.966, 1.141, 20.103], [5.088, 7.547, 21.692], [1.816, 5.934, 25.528], [3.567, 6.255, 23.712], [1.814, 3.495, 25.468], [7.067, 6.256, 23.72], [3.441, 2.584, 19.933], [3.561, 3.524, 23.518], [0.065, 4.784, 25.097], [0.138, 10.374, 19.938], [0.067, 8.775, 23.527], [7.147, 7.172, 20.561], [0.075, 3.809, 21.341], [3.563, 4.785, 25.099], [5.316, 2.12, 24.006], [8.871, 2.418, 21.859], [5.412, 4.888, 21.724], [7.069, 10.038, 25.111], [5.276, 2.392, 21.814], [1.816, 2.12, 23.999], [7.015, 9.01, 21.439], [1.82, 8.746, 25.476], [8.816, 3.496, 25.471], [0.062, 3.526, 23.514], [0.744, 4.869, 17.439], [6.214, 8.89, 17.9], [0.08, 8.983, 21.44], [5.356, 10.15, 21.731], [7.065, 3.529, 23.52], [7.067, 1.006, 23.721], [8.819, 8.747, 25.484], [0.101, 0.347, 15.524], [4.752, 9.568, 17.017], [7.065, 4.786, 25.104], [7.101, 3.653, 21.361], [3.52, 9.095, 21.45], [9.025, 7.65, 21.848], [8.822, 0.689, 25.532], [9.036, 6.421, 19.798], [8.888, 0.863, 18.031], [8.781, 4.887, 21.202], [8.076, 7.671, 18.425], [4.974, 1.774, 18.129], [3.576, 8.778, 23.525], [0.232, 7.546, 19.922], [8.818, 7.374, 24.012], [3.303, 2.163, 17.52], [8.136, 1.9, 15.591], [1.789, 7.616, 21.883], [1.928, 6.507, 20.045], [7.657, 6.258, 15.702], [7.599, 8.895, 16.378], [9.527, 5.965, 17.686], [3.449, 9.849, 15.115], [5.309, 7.189, 18.701], [0.804, 6.96, 14.325], [0.078, 2.396, 19.922], [0.861, 5.547, 15.47], [8.614, 7.361, 16.574], [9.515, 1.53, 16.497], [1.494, 7.366, 10.424], [3.71, 5.54, 20.086], [1.994, 1.102, 18.134], [8.661, 10.168, 21.459], [5.552, 6.216, 20.207], [6.689, 4.921, 19.617], [2.555, 3.826, 17.521], [9.029, 7.272, 10.986], [0.41, 8.975, 13.579], [10.328, 3.091, 16.867], [3.376, 1.759, 15.837], [2.981, 7.956, 19.819], [1.925, 6.322, 18.245], [2.34, 7.642, 14.736]]}, "structure_after_r2SCAN": {"cell_angstrom": [10.5, 10.5, 31.0], "elements": "O O O O O Si O Si O O O O Si O Si O Si O Si O O O O Si O Si Si Si O Si O O O Si O Si Si O Si Si O O Si O O Si O Si O O O O O O O Si Si O O O O Si O O O O O O Si O O Si O Hf O O O O Hf Hf O O Hf O O Hf O O Hf O Hf O O O O O Hf O Hf O O O O O O O Hf O O O Hf Hf Hf O O Hf O Hf Hf O O O Hf Hf Hf O O O O O O Hf Hf Hf O O Hf O O O O O O Hf W O O W O O O Sr O W O O W W Sr O O O W O O O O O O O O O", "tags": "0001011101010110011000000001011011100000001011011100110001011111101111011222212112112211212122221211222212212112211212122211112221121112111112121111111111111111111111111111", "positions_angstrom": [[1.98, 3.914, 8.225], [7.871, 2.614, 8.343], [5.545, 5.747, 6.847], [5.135, 8.293, 10.746], [4.013, 0.08, 6.267], [2.444, 1.796, 12.378], [4.328, 9.502, 13.03], [1.968, 4.624, 11.712], [9.98, 6.447, 5.465], [9.69, 1.046, 13.257], [4.756, 4.007, 8.614], [5.112, 0.447, 10.911], [0.583, 4.335, 8.954], [7.326, 9.33, 10.031], [4.412, 9.542, 11.494], [0.914, 9.46, 9.204], [7.845, 2.907, 6.728], [3.406, 6.371, 9.283], [2.132, 0.04, 9.841], [8.814, 4.104, 6.207], [8.344, 1.584, 5.892], [6.611, 7.559, 8.524], [1.002, 4.284, 5.811], [5.262, 9.753, 6.883], [1.362, 9.98, 6.691], [8.335, 0.04, 6.415], [10.143, 5.045, 6.306], [0.361, 0.033, 13.822], [5.351, 8.254, 6.259], [6.815, 4.519, 11.147], [1.797, 0.776, 13.47], [2.798, 0.661, 8.518], [1.715, 3.252, 12.527], [8.196, 8.656, 11.208], [4.063, 1.915, 12.629], [9.176, 7.733, 6.104], [5.084, 4.227, 7.045], [10.095, 8.07, 7.4], [2.203, 3.553, 6.637], [0.196, 9.522, 7.756], [6.27, 3.27, 6.477], [4.989, 9.603, 8.47], [5.566, 1.626, 11.953], [9.394, 0.018, 7.67], [8.686, 1.82, 10.853], [4.262, 5.132, 9.76], [2.123, 1.965, 6.332], [8.464, 6.628, 12.397], [9.068, 9.92, 11.624], [5.709, 5.465, 10.478], [6.756, 10.362, 6.754], [8.835, 9.25, 5.486], [7.519, 7.977, 12.549], [6.964, 1.004, 12.645], [10.26, 2.956, 9.127], [2.582, 0.539, 6.919], [6.294, 7.138, 6.977], [2.926, 9.433, 10.7], [7.734, 7.048, 6.296], [10.319, 7.763, 15.647], [8.124, 4.274, 10.199], [8.522, 0.862, 12.137], [7.526, 5.311, 12.38], [1.744, 5.972, 12.615], [1.918, 1.25, 10.894], [10.331, 5.324, 7.908], [6.104, 3.085, 11.478], [0.886, 4.929, 10.444], [8.727, 2.879, 9.663], [3.391, 4.409, 10.984], [3.7, 4.014, 6.229], [5.954, 8.699, 9.433], [6.761, 10.002, 19.459], [1.99, 7.409, 23.913], [5.488, 0.726, 25.441], [0.24, 1.039, 23.614], [5.487, 3.533, 25.379], [1.97, 2.519, 21.781], [8.991, 2.159, 23.908], [5.444, 1.162, 20.039], [3.739, 0.06, 19.919], [1.988, 0.726, 25.436], [3.737, 3.894, 21.347], [7.314, 2.164, 19.918], [5.492, 8.786, 25.387], [5.491, 7.41, 23.917], [1.977, 5.099, 21.368], [9.734, 6.46, 13.344], [3.741, 10.075, 25.012], [1.986, 10.224, 21.705], [0.242, 10.077, 25.01], [0.448, 5.042, 19.509], [3.74, 1.04, 23.621], [8.99, 5.974, 25.438], [5.485, 5.972, 25.44], [7.244, 8.818, 23.436], [1.975, 1.12, 20.175], [0.24, 6.292, 23.618], [9.142, 1.159, 20.03], [5.256, 7.579, 21.588], [1.988, 5.973, 25.434], [3.74, 6.293, 23.618], [1.986, 3.533, 25.373], [7.239, 6.294, 23.625], [3.593, 2.629, 19.83], [3.733, 3.563, 23.423], [0.237, 4.822, 25.003], [0.316, 10.401, 19.848], [0.24, 8.813, 23.432], [7.319, 7.139, 20.495], [0.246, 3.829, 21.248], [3.736, 4.823, 25.004], [5.489, 2.158, 23.912], [9.049, 2.446, 21.769], [5.594, 4.922, 21.636], [7.241, 10.076, 25.016], [5.435, 2.422, 21.709], [1.989, 2.158, 23.905], [7.195, 9.012, 21.337], [1.993, 8.784, 25.382], [8.989, 3.534, 25.377], [0.235, 3.564, 23.42], [0.928, 4.867, 17.369], [6.374, 8.905, 17.792], [0.254, 9.015, 21.346], [5.545, 10.175, 21.648], [7.238, 3.567, 23.426], [7.24, 1.044, 23.627], [8.992, 8.785, 25.39], [0.197, 0.315, 15.467], [4.917, 9.629, 16.955], [7.238, 4.824, 25.009], [7.27, 3.673, 21.268], [3.709, 9.136, 21.361], [9.188, 7.692, 21.748], [8.995, 0.727, 25.438], [9.215, 6.442, 19.704], [9.031, 0.87, 17.962], [8.94, 4.901, 21.091], [8.251, 7.683, 18.348], [5.158, 1.825, 18.055], [3.749, 8.816, 23.431], [0.406, 7.571, 19.838], [8.991, 7.412, 23.918], [3.494, 2.218, 17.432], [8.3, 1.961, 15.531], [1.965, 7.649, 21.794], [2.109, 6.548, 19.954], [7.801, 6.203, 15.643], [7.75, 8.857, 16.272], [9.689, 5.954, 17.608], [3.506, 9.86, 15.132], [5.495, 7.19, 18.588], [0.926, 6.95, 14.252], [0.245, 2.422, 19.827], [1.007, 5.546, 15.401], [8.755, 7.322, 16.498], [9.664, 1.544, 16.436], [1.548, 7.367, 10.402], [3.879, 5.558, 19.99], [2.192, 1.141, 18.037], [8.829, 10.188, 21.37], [5.723, 6.225, 20.102], [6.816, 4.906, 19.496], [2.75, 3.887, 17.431], [9.079, 7.276, 10.917], [0.504, 8.966, 13.489], [10.535, 3.073, 16.805], [3.565, 1.802, 15.753], [3.161, 7.99, 19.727], [2.078, 6.369, 18.155], [2.455, 7.653, 14.641]]}, "run_times": ["melt and quench of 2 cells with the learned potential PET-MAD, 64 runs (172 atoms): 2,326 to 5,954 s each on 4 vCPUs (AMD EPYC, Intel Xeon).", "r²SCAN relaxation, 128 runs (172 atoms): 147 to 1,812 s each on 16 vCPUs (AMD EPYC, Intel Xeon).", "HSE06 single point, 4 runs (172 atoms): 486 to 867 s each on 16 vCPUs (AMD EPYC, Intel Xeon)."]}